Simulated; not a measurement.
{"formula": "MgFe2O4", "space_group": "Imma", "property": "the electronic and static permittivities, Born charges and optical vibrations at Γ", "method": {"name": "the dielectric response, starting from the crystal as relaxed in HSEsol", "program": "our DFT code", "run_in": "HSEsol", "as_run": ["Our DFT code calculated the response to a field and the vibrations at Γ by perturbation theory in HSEsol, for the relaxed crystal, in its magnetic order. The force constants come from a coarser k-mesh than usual, on which soft polar vibrations come out too soft."], "by_quantity": ["birefringence: HSEsol, of the electrons alone, at long wavelengths; in size", "refractive index: HSEsol, of the electrons alone, at long wavelengths"], "in_general": "Perturbation theory gives the electronic permittivity and, except in most magnets, the Born charges. Where it can't take the ground state's functional, another stands in. Harmonic vibrations give the ions' part. Against measurements, r²SCAN's electronic permittivity was typically 5% off (HSE06's 2%), at worst 31% high or 66% low, and the top frequency 3%. Across 120 crystals, r²SCAN's static permittivity was typically 4% off below 20, and 21% above. Our DFT code gives the electrons' response and force constants. A repeat uses VASP. Our own scripts take slopes where runs give only forces or Berry phases, impose symmetry and sum rules, find the modes, and apply Gonze and Lee's formulas.", "caveats": ["The real crystal is a cubic spinel that is mostly inverse, with Mg and Fe mixed on the octahedral sites. This is an ordered model of the wholly inverse one, in Imma, whose a and b axes lie at 45° to the cube's."]}, "caution": "Some of these results are doubtful; see the notes after them.", "values": {"electronic_permittivity": 4.76, "static_permittivity": 14.0, "refractive_index": 2.182, "birefringence": 0.074, "lowest_optical_vibration_at_Γ_in_cm⁻¹": 145, "highest_vibration_at_Γ_without_the_longitudinal_shift_in_cm⁻¹": 730, "highest_vibration_at_Γ_with_the_longitudinal_shift_in_cm⁻¹": 751}, "structure": {"cell": {"a": 5.865, "b": 5.871, "c": 8.283}, "sites": [["Mg", "4a", 0, 0, 0], ["Fe", "4c", 0.25, 0.25, 0.25], ["Fe", "4e", 0, 0.25, 0.6194], ["O", "8h", 0, 0.0132, 0.2491], ["O", "8i", 0.2418, 0.25, 0.0123]], "relaxed_in": "HSEsol", "starting_structure": "a guess, made by putting its elements into the structure of NiFe2O4 from the Materials Project"}, "notes_on_the_results": {"notes": ["Our DFT code calculated the response to a field and the vibrations at Γ by perturbation theory in HSEsol, for the relaxed crystal, in its magnetic order. The force constants come from a coarser k-mesh than usual, on which soft polar vibrations come out too soft.", "Electronic permittivity ε∞, with the ions held: 4.59 along a, 4.78 along b and 4.91 along c, with a mean of 4.76. Well below the gap and above the vibrations, the mean gives a refractive index of 2.182, and the birefringence is 0.074.", "Born charges in e, as means over directions: Mg +2.15 (principal values +1.81, +2.26 and +2.38), Fe1 +3.80 (principal values +3.36, +3.40 and +4.64), Fe2 +3.19 (principal values +2.82, +3.28 and +3.47), O1 −2.40 (principal values −3.30, −2.30 and −1.58), O2 −2.18 (principal values −3.23, −1.84 and −1.45).", "Static permittivity, with the ions free and the cell held: 16.9 along a, 12.0 along b and 13.2 along c, with a mean of 14.0. Of the 9.27 that the ions add to the mean, 2.54 comes from the vibration at 325 cm⁻¹ (kinetic energy 80% O and 16% Fe), 1.51 from that at 390 cm⁻¹ (59% O and 31% Fe) and 0.82 from that at 395 cm⁻¹ (54% O and 40% Fe). The lowest vibration that adds 0.1 or more is at 155 cm⁻¹ (73% Fe, 16% Mg and 12% O), and adds 0.72. The polar vibrations' mean frequency, weighted by what each adds and taken over inverse squares, is 309 cm⁻¹.", "Optical vibrations at Γ, without the longitudinal shift, run from 145 to 730 cm⁻¹, and number 39. The lowest one's kinetic energy is 85% Fe, and the highest one's 100% O. With the field that a long polar wave brings, the highest frequency in any direction is 751 cm⁻¹, and that vibration's kinetic energy is 81% O and 15% Fe."]}, "run_times": {"this_calculation": ["Our DFT code, HSEsol DFPT Γ-point phonons with their ground state (14 atoms, 3×3×3 k-mesh, spin-polarised): 13 min on 16 vCPUs (Intel Xeon).", "Our DFT code, HSEsol single point (14 atoms, 4×4×4 k-mesh, spin-polarised): 63 s on 16 vCPUs (AMD EPYC).", "Our DFT code, HSEsol DFPT permittivity and Born charges with their ground state (14 atoms, 4×4×4 k-mesh, spin-polarised): 11 min on 32 vCPUs (AMD EPYC).", "Together these used 9.7 vCPU-hours."]}}